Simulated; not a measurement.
{"formula": "K3(SeO4)F", "space_group": "I4/mcm", "property": "point defect", "of": {"defect": "Cl on O's site"}, "method": {"name": "HSE06 supercell at one k-point, with the atoms held where r²SCAN left them after a search in PBEsol, and corrected for its size", "program": "VASP 6.6.1, with our DFT code for the band gap and the permittivities, and pydefect 0.10.1 for the correction"}, "notes": ["Charges from +1 to −1 were calculated, in a supercell of 72 atoms whose images lie 10.3 Å apart. There, at one mean-value k-point, away from Γ, VASP relaxed ten defect structures with PBEsol, and then, with r²SCAN, the best at each charge that the defect held. A relaxation stops, often at its first step in the second functional, once it is predicted to gain under 4 meV more in the first or 8 meV in the second, and that gain is counted. One that runs out of steps may have up to 50 meV left. The size correction (after Kumagai and Oba) uses a static permittivity of 6.5 to 8.8 by axis.", "Only the nearest neighbours are listed, so longer bonds may be left out.", "The remaining notes are on the crystal's structure and ground state.", "The gap in r²SCAN is typically 20 to 30% too narrow, by our tests."], "caution": "Some of these results are doubtful; see the notes after them.", "structure": {"cell": {"a": 7.282, "c": 11.429}, "sites": [["K", "4a", 0, 0, 0.25], ["K", "8h", 0.1875, 0.6875, 0], ["Se", "4b", 0, 0.5, 0.25], ["O", "16l", 0.1286, 0.6286, 0.3356], ["F", "4c", 0, 0, 0]], "relaxed_in": "r²SCAN", "starting_structure": "a calculated one from the Materials Project"}, "values": {"host_band_gap_eV": 6.21, "stable_charges": [1, 0, -1], "transition_levels": [{"charges": "+1/0", "above_valence_band_eV": 2.9, "below_conduction_band_eV": 3.31}, {"charges": "0/-1", "above_valence_band_eV": 3.35, "below_conduction_band_eV": 2.86}]}, "ground_state": {"method": "r²SCAN", "program": "our DFT code", "energy_above_hull_meV_per_atom": 0, "magnetic_order": "none"}, "notes_on_the_results": {"notes": ["VASP then ran HSE06 on three of the defect's structures and on the perfect cell, with the atoms held. Those are the states that were stable in r²SCAN or might become so, and the hybrid hasn't tested any other charge. The valence-band top is the perfect cell's highest level, moved by r²SCAN's step from its k-point to the true top, and the gap of 6.2 eV is HSE06's by our DFT code.", "As the Fermi level rises through the gap, the defect's charge goes from +1 to 0, then −1. (+1/0) lies 2.90 eV above the valence-band top and 3.31 eV below the conduction-band bottom. (0/−1) lies 3.35 eV above the valence-band top and 2.86 eV below the conduction-band bottom.", "Counting from the valence-band top, the study from r²SCAN's energies, in the same gap, has (+1/0) at 2.77 eV; (0/−1) at 3.41 eV.", "At a charge of +1, it has 1 Se at 2.22 Å and 3 K at 3.04 Å, where O had 1 Se at 1.65 Å and 3 K at 2.67 to 3.02 Å, and lies 0.7 Å off the site. At a charge of 0, with one unpaired electron and 95% of the atoms' spin on one Se, one Cl and three O, it has 2 Se at 2.58 to 3.41 Å, 5 K at 2.74 to 3.42 Å and 1 O at 3.03 Å, where O had 1 Se at 1.65 Å, 5 K at 2.67 to 3.02 Å and 1 O at 3.17 Å, and lies 0.6 Å off the site, and one O atom has moved 0.7 Å away from the defect's site. At a charge of −1, it has 4 K at 2.67 to 3.13 Å, 1 Se at 2.81 Å, 1 O at 3.05 Å and 1 F at 3.13 Å, where O had 1 Se at 1.65 Å, 4 K at 2.67 to 3.02 Å and 1 O at 3.17 Å, and lies 0.9 Å off the site, and one O atom has moved 1.1 Å away from the defect's site.", "HSE06 often makes so wide a gap too narrow, by a few tenths of an eV or, in the widest, by over 2 eV, so levels may lie further from one edge or both than is given, and one just inside the true gap may be missed."], "on_the_method": {"known_error": "Twenty donors' levels were 0.13 eV from measured ones on average, but the eight deeper than 0.1 eV were 0.3 off and the worst 1.2."}}, "run_times": {"this_property": ["Our DFT code, r²SCAN single point (18 atoms, 32 k-points): 11 s on 4 vCPUs (Intel Xeon).", "Our DFT code, HSE06 single point (18 atoms, 16 k-points): 21 s on 16 vCPUs (Intel Xeon).", "Our DFT code, r²SCAN single point with band energies (18 atoms, 75 k-points, bands at 4 k-points): 14 s on 4 vCPUs (Intel Xeon).", "Our DFT code, r²SCAN DFPT Γ-point phonons, permittivity and Born charges with their ground state (18 atoms, 32 k-points, further k-points of its own for the field's response): 17 s on 16 vCPUs (AMD EPYC).", "pydefect, finite-size charge corrections, 11 runs: 2 to 3 s each on 4 vCPUs, summing to 24 s.", "Its runs, timed or not, include those on the perfect crystal, and the semilocal search for the defect's structures."]}}